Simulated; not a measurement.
{"formula": "K4MnMo4O15", "space_group": "P-3", "property": "lattice thermal conductivity", "of": {"temperature_K": 300}, "method": {"name": "the phonons' Boltzmann equation with three-phonon, four-phonon and isotope scattering but none by spins, and wave-like tunnelling between branches, on forces from r²SCAN+U", "program": "The DFT code, phono3py 4.13 and FourPhonon 1.3, with our own scripts for the force constants", "known_error": "In our test of r²SCAN near 300 K on 7 crystals with such strongly damped phonons, it was typically a factor of 1.4 from the measured value, and mostly too low. None of those was a metal or a magnet, or held hydrogen."}, "notes": ["The crystal is taken as perfectly ordered, and any mixing of its elements on one kind of site, as in a solid solution, would usually lower the conductivity, and greatly if their masses differ widely.", "The conductivity is a mean over directions, for the perfect lattice as it is at 0 K, whether or not that survives to this temperature.", "The force constants were fitted to the forces in 48 randomly displaced supercells, with Born charges found by perturbation theory with PBEsol+U, on the crystal as relaxed in that, with a U of 3.9 eV on Mn and 4.38 eV on Mo.", "The forces are those of the antiferromagnetic state that was calculated, at 0 K. Heat that the spins carry is left out, and so is their scattering of phonons. That scattering would lower the lattice's part, above all where the spins are disordered. In our test at 300 K, MnF₂, MnO and MnTe, and NiO and Fe₂O₃ with a U, came out at 0.7 to 1.4 times their measured conductivities, but Cr₂O₃ at 3.4 times.", "The strongest bonds set the cubic forces' share, which says little of a loosely held atom.", "The carriers' medians are weighted by the heat that each mode carries, and that of the free path needn't be the product of the other two. These medians follow whichever modes still carry the heat, so more scattering can raise them.", "Branches are counted from the lowest at each wavevector.", "The phonons' mesh has 125 wavevectors, and a listed mode's share of the heat is that of all its equivalent wavevectors together. The modes nearest Γ also stand for the longer waves that the mesh misses, so their shares, and those of the lowest frequencies, depend on the mesh. The four-phonon rates are sampled at random, so the lifetime and share of a mode that is scattered mostly that way can be far off.", "Tunnelling between branches is in the conductivity, and is left out of the shares of the heat and of the medians.", "An element's sites are numbered in the order in which the structure lists them.", "The heat capacity and the diffusivity too are the vibrations' alone.", "Wavevectors q are in the reciprocal axes of the conventional cell.", "The remaining notes are on the crystal's structure and ground state.", "In our tests on oxides of divalent Mn or Ni, the gap in r²SCAN with a U was mostly too narrow, by up to 1.8 eV.", "r²SCAN+U can choose the wrong magnetic order, or give one to a crystal that really has none."], "caution": "Some of these results are doubtful; see the notes after them.", "structure": {"cell": {"a": 10.374, "c": 8.169}, "sites": [["K", "1a", 0, 0, 0], ["K", "1b", 0, 0, 0.5], ["K", "6g", 0.0889, 0.3917, 0.1384], ["Mn", "2d", "1/3", "2/3", 0.464], ["Mo", "2d", "1/3", "2/3", 0.8599], ["Mo", "6g", 0.0178, 0.3406, 0.6391], ["O", "6g", 0.0085, 0.2172, 0.7916], ["O", "6g", 0.017, 0.2744, 0.4437], ["O", "6g", 0.1409, 0.6361, 0.3388], ["O", "6g", 0.1757, 0.6548, 0.9511], ["O", "6g", 0.1875, 0.519, 0.6622]], "relaxed_in": "r²SCAN+U (U = 1.7 eV on Mn and 2.7 eV on Mo)", "starting_structure": "a calculated one from the Materials Project"}, "values": {"conductivity_W_per_m_K": 0.93, "conductivity_by_axis_W_per_m_K": {"a": 1.0, "b": 1.0, "c": 0.75}, "isotopically_pure_conductivity_W_per_m_K": 0.93, "conductivity_in_100_nm_grains_W_per_m_K": 0.85, "conductivity_by_axis_within_one_100_nm_grain_W_per_m_K": {"a": 0.93, "b": 0.93, "c": 0.71}, "frequency_below_which_heat_is_carried_in_100_nm_grains_cm-1": {"50%": 35, "90%": 156}, "percent_of_heat_by_the_lowest_three_branches_in_100_nm_grains": 63, "lattice_thermal_diffusivity_mm2_per_s": 0.46, "isochoric_heat_capacity_MJ_per_m3_K": 2.03, "heat_carriers": {"median_free_path_nm": 13, "median_speed_km_per_s": 2.0, "median_lifetime_ps": 4.5, "percent_of_heat_capacity_that_carries_half_the_heat": 0.46}, "frequency_below_which_heat_is_carried_cm-1": {"50%": 34, "90%": 141}, "percent_of_heat_by_frequency_cm-1": {"0 to 50": 70, "50 to 100": 14, "100 to 150": 6, "150 to 200": 3, "200 to 250": 1, "250 to 300": 0, "300 to 350": 2, "over 350": 3}, "percent_of_heat_by_branch": {"1": 20, "2": 25, "3": 23, "4": 2, "5": 2, "6": 3, "7 to 144": 25}, "modes_that_carry_the_most_heat": [{"branch": 3, "at": "q = (1/5, 0, 0)", "equivalent_wavevectors": 6, "frequency_cm-1": 34, "speed_km_per_s": 4.3, "lifetime_ps": 7.9, "percent_of_heat": 12.6}, {"branch": 2, "at": "q = (1/5, 0, 0)", "equivalent_wavevectors": 6, "frequency_cm-1": 18, "speed_km_per_s": 2.3, "lifetime_ps": 18, "percent_of_heat": 8.4}, {"branch": 1, "at": "q = (1/5, 0, 0)", "equivalent_wavevectors": 6, "frequency_cm-1": 16, "speed_km_per_s": 2.1, "lifetime_ps": 13, "percent_of_heat": 5.1}, {"branch": 3, "at": "q = (1/5, 0, 1/5)", "equivalent_wavevectors": 6, "frequency_cm-1": 42, "speed_km_per_s": 3.4, "lifetime_ps": 4.5, "percent_of_heat": 4.3}, {"branch": 3, "at": "q = (0, 1/5, 1/5)", "equivalent_wavevectors": 6, "frequency_cm-1": 42, "speed_km_per_s": 3.3, "lifetime_ps": 4.3, "percent_of_heat": 3.8}, {"branch": 1, "at": "q = (1/5, 0, 1/5)", "equivalent_wavevectors": 6, "frequency_cm-1": 24, "speed_km_per_s": 2.0, "lifetime_ps": 8.8, "percent_of_heat": 3.0}, {"branch": 2, "at": "q = (0, 1/5, 1/5)", "equivalent_wavevectors": 6, "frequency_cm-1": 25, "speed_km_per_s": 2.0, "lifetime_ps": 9.2, "percent_of_heat": 3.0}, {"branch": 2, "at": "q = (1/5, 0, 1/5)", "equivalent_wavevectors": 6, "frequency_cm-1": 25, "speed_km_per_s": 2.1, "lifetime_ps": 7.8, "percent_of_heat": 2.9}], "heat_capacity_weighted_anharmonic_linewidth_percent_of_frequency": 4.3, "cubic_forces_at_classical_thermal_displacements_percent_of_harmonic": 15, "four_phonon_percent_of_heat_carrying_phonons_scattering": 16, "tunnelling_percent_of_conductivity": 46}, "ground_state": {"method": "r²SCAN+U", "program": "dft", "energy_above_hull_meV_per_atom": 0, "magnetic_order": "antiferromagnetic"}, "notes_on_the_results": {"notes": ["The conductivity would be 12% higher without four-phonon scattering, and unchanged in the relaxation-time approximation.", "Our own correction for the longest sound waves, which phono3py's mesh samples poorly, gives 11% of the conductivity.", "The grains' walls are taken to scatter every phonon. The conductivity in grains includes 0.43 W/(m K) of tunnelling, which was calculated again with the walls' scattering added to the modes' widths. The values by axis within one grain include tunnelling.", "Tunnelling isn't calculated again for the mean values without four-phonon scattering and with one isotope of each element, but is held at 0.43 W/(m K).", "By the fitted force constants, the lowest optical mode at Γ is 42 cm⁻¹, moving the atoms mostly along c, with 94% of its kinetic energy on K (87% on K2); and the lowest mode of the waves that double the cell, at M, is 35 cm⁻¹, moving the atoms mostly along c, with 45% of its kinetic energy on Mo (31% on Mo2 and 15% on Mo1), 32% on O and 16% on K (16% on K3). Under 40 cm⁻¹ the fit can be off by tens of cm⁻¹, and can hide a weak instability. A mode can be low because its atoms are heavy, so these shares needn't show which atom is held most loosely.", "At 300 K its phonons are strongly damped. Heat then also shifts their frequencies, which is left out, and can change the value by a third or more.", "A separate calculation of its harmonic spectrum, by frozen waves, found no imaginary mode at its own wavevectors."]}, "run_times": {"this_property": ["Drawing of randomly displaced supercells: 5 s on 4 vCPUs (Intel Xeon).", "r²SCAN+U single point, 52 runs (spin-polarised): from 25 s (192 atoms, 1 k-point) to 4.2 min (240 atoms, 2 k-points) on 16 vCPUs, summing to 60 min.", "PBEsol+U single point (48 atoms, 12 k-points, spin-polarised): 20 s on 4 vCPUs (AMD EPYC).", "PBEsol+U single point (48 atoms, 80 k-points, spin-polarised): 36 s on 16 vCPUs (AMD EPYC).", "PBEsol+U relaxation (48 atoms, 12 k-points, spin-polarised, 6 steps): 25 s on 16 vCPUs (AMD EPYC).", "PBEsol+U single point with band energies, 2 runs (48 atoms, 80 k-points, spin-polarised): 44 s (bands at 10 k-points) and 77 s (bands at 26 k-points) on 16 vCPUs.", "PBEsol+U DFPT permittivity and Born charges with their ground state (48 atoms, 12 k-points, further k-points of its own for the field's response, spin-polarised): 63 s on 16 vCPUs (AMD EPYC).", "phono3py and FourPhonon, phonon Boltzmann transport with three-phonon scattering and randomly sampled four-phonon processes, after a fit of force constants to given forces (48 atoms, 125 three-phonon q-points): 16 min on 16 vCPUs (AMD EPYC).", "Together these used 21 vCPU-hours."]}}